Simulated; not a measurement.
{"formula": "NbCr2B4", "space_group": "Immm", "property": "magnetocrystalline anisotropy and orbital moments", "method": {"name": "r²SCAN with spin–orbit coupling, in the projected form, by second variation, summed by tetrahedra", "program": "dft", "known_error": "On 20 ferromagnetic metals in our tests, given their measured structures and orders, it had the measured easy direction for 16 and the anisotropy constant within a factor of two for 10, but another order can reverse its sign. r²SCAN has no unique form for spins that can tilt. On 60 random magnets with small cells, in the DFT code but with smearing, older PAW data and coarser k-meshes, the spin–orbit part in its multicollinear form, which we trust less, differed from the projected form's by a median of 21%, and had the other sign for 6. In the projected form, second variation came within 10% of self-consistent runs for 56 of the 58 of those that had both."}, "notes": ["In the calculated order, spins are opposed in half of the Cr–Cr pairs at 2.75 Å and in all at 3.02 Å. The real crystal's pattern can be another.", "The anisotropy is for 0 K, and includes the dipolar energy. We haven't tested the orbital moments against measurements.", "The remaining notes are on the crystal's structure and ground state.", "r²SCAN puts the magnetic metals Cr, Fe and Co too low in energy beside many of their compounds, so one that has been made can seem unstable, most of all where that element is among its competing phases.", "r²SCAN can give a metal moments that are too large, or that the real one lacks, and can choose the wrong order."], "caution": "Some of these results are doubtful; see the notes after them.", "values": {"anisotropy_constant_MJ_per_m3": 0.0046, "anisotropy_energy_meV_per_magnetic_atom": 0.0009, "hard_axis": "[0.57 1 0]", "direction_is_clear_of_the_k_point_error": false, "orbital_moments_μB": {"spins along [1 −0.52 0]": {"Cr": -0.007}, "spins along c": {"Cr": -0.005}}}, "structure": {"cell": {"a": 3.019, "b": 3.167, "c": 13.182}, "sites": [["Nb", "2a", 0, 0, 0], ["Cr", "4j", 0.5, 0, 0.187], ["B", "4i", 0, 0, 0.4292], ["B", "4j", 0.5, 0, 0.3572]], "relaxed_in": "r²SCAN", "starting_structure": "a calculated one from the Alexandria database"}, "ground_state": {"method": "r²SCAN", "program": "dft", "energy_above_hull_meV_per_atom": 14, "magnetic_order": "antiferromagnetic"}, "notes_on_the_results": {"notes": ["Spin–orbit coupling is added to the collinear state by second variation. In r²SCAN the spin moments within atomic spheres are Cr ±1.71 μB.", "The easiest direction comes out as [1 −0.52 0]. Spins along c cost 0.0009 meV per magnetic atom more, and along [0.57 1 0], the hardest, 0.1382. The barrier between the first two is K = 0.005 MJ/m³, to within about 0.007 from the k-points and how they are summed. K is too near its error, so which direction is easier isn't settled. The order has less symmetry than the crystal, and this is for the domain whose spins are reversed by the shortest step along [1 −1 1] and kept by that along [111].", "In meV per magnetic atom, the energy along c less that along [1 −0.52 0] is made of +0.0012 from spin–orbit coupling in second variation with smearing, +0.0003 from removing the smearing and −0.0006 from the dipolar fields between the atoms (without a sample's shape). Half the change in each element's spin–orbit energy is Nb −0.0042, Cr +0.0053, B −0.0001. That splits what two elements cause together equally between them, and would add up to the first part if second order were exact.", "Orbital moments are means over a site's atoms, projected on orthogonalised (Löwdin) atomic orbitals, in second variation, and positive where parallel to the atom's spin.", "The elements' parts nearly cancel, so second variation may be far off a self-consistent result.", "The dipolar part is summed over the spin density of the run without spin–orbit coupling. It leaves out each atom's field on itself, taking an atom to be all the points that lie nearest to it. With touching spheres as the atoms, it would be +0.0012 meV per magnetic atom, in place of −0.0006.", "In its projected form, r²SCAN sees the spin density only along the direction that is being tested, so a tilt of the spins away from that direction has no exchange field.", "The finest k-mesh has 2,304 points. The directions' energies are summed on it by tetrahedra, which have no smearing but converge more slowly with the k-mesh. The density, the spin and orbital moments and the elements' shares have a Gaussian smearing of 0.1 eV. The PAW data and the cutoff, of 528 eV, are the defaults of the DFT code.", "The remaining notes are on the crystal's structure and ground state.", "In its magnetic order, a distortion strains the crystal by up to 0.3%, which is averaged out in the structure that is given."]}, "run_times": {"this_property": ["r²SCAN single point (14 atoms, 288 k-points, spin-polarised): 34 s on 4 vCPUs (Intel Xeon).", "NumPy and SciPy, dipolar sum over the spin density: 7 s on 4 vCPUs (Intel Xeon).", "r²SCAN single point with force-theorem magnetic anisotropy, continued from the converged state (14 atoms, 288 k-points, 2,304-point k-mesh for the non-self-consistent bands, spin-polarised): 5.5 min on 4 vCPUs (Intel Xeon).", "Together these used 25 vCPU-minutes."]}}